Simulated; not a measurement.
{"formula": "Y4SnGeTe2", "space_group": "I-4m2", "property": "electric field gradients and quadrupole couplings", "method": {"name": "r²SCAN+rVV10", "program": "dft", "known_error": "In our tests on 74 crystals, 83 quadrupole couplings of various elements lay typically 10% from the measured ones, and within 25% four times in five, though small ones can be far off."}, "notes": ["The gradients are for atoms at rest. Vzz is the tensor's principal value of largest size. A coupling is the size of eQVzz/h, for the isotope's tabulated quadrupole moment Q (Stone, IAEA, INDC(NDS)-0833, 2021). A site's number counts its element's sites in the structure's order.", "Spin–orbit coupling is left out, which can move the gradients at and beside Sn and Te. In our tests it moved some heavy elements' by next to nothing, and Bi's in Bi₂Se₃ by over half."], "caution": "Some of these results are doubtful; see the notes after them.", "structure": {"cell": {"a": 6.098, "c": 12.277}, "sites": [["Y", "4e", 0, 0, 0.2454], ["Y", "4f", 0, 0.5, 0.0148], ["Sn", "2a", 0, 0, 0], ["Ge", "2c", 0, 0.5, 0.25], ["Te", "2b", 0, 0, 0.5], ["Te", "2d", 0, 0.5, 0.75]], "relaxed_in": "r²SCAN+rVV10", "starting_structure": "a calculated one from the Alexandria database"}, "values": {"sites": {"Y1": {"Vzz_1e21_V_per_m2": -3.32, "asymmetry": 1.0}, "Y2": {"Vzz_1e21_V_per_m2": -4.41, "asymmetry": 0.68}, "Sn": {"Vzz_1e21_V_per_m2": -3.16, "asymmetry": 0.0}, "Ge": {"Vzz_1e21_V_per_m2": -4.06, "asymmetry": 0.0, "Vzz_axis": "along c (towards a neighbouring Y)", "isotope": "73Ge", "quadrupole_coupling_size_MHz": 19.3, "highest_NQR_line_MHz": 3.21}, "Te1": {"Vzz_1e21_V_per_m2": 3.38, "asymmetry": 0.0}, "Te2": {"Vzz_1e21_V_per_m2": 6.29, "asymmetry": 0.0}}}, "ground_state": {"method": "r²SCAN+rVV10", "program": "dft", "energy_above_hull_meV_per_atom": 35, "magnetic_order": "none"}, "notes_on_the_results": {"notes": ["By Löwdin's projections, Ge's p orbital along the axis of Vzz holds 1.16 electrons, and the two across it 1.13 each on average. These counts move charge from anions to cations, so they compare only between sites with like neighbours, and to about 0.03 electron. In our tests an imbalance of under 0.2 electron followed the gradient poorly.", "At Y1, Y2, Sn, Te1 and Te2, a coarser mesh of k-points may change the gradient by up to a quarter, or by 0.04 × 10²¹ V/m² where it is small.", "Where the asymmetry is near 1, Vzz's sign and axis say little."]}, "run_times": {"this_property": ["r²SCAN+rVV10 single point with electric field gradients, 2 runs (8 atoms): 14 s (864 k-points) and 19 s (2,025 k-points) on 16 vCPUs (AMD EPYC).", "r²SCAN+rVV10 single point (8 atoms, 392 k-points): 25 s on 4 vCPUs (AMD EPYC).", "Together these used 10 vCPU-minutes."]}}